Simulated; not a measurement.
{"property": "formation energy and charge levels of a defect in a 2D semiconductor or insulator", "host": "monolayer h-BN (honeycomb)", "formula": "BN", "defect": "O on a site of B beside a vacancy on a site of N", "symbol": "O_B–v_N", "series": ["Atoms on a site of B, beside a vacancy on a site of N, in monolayer h-BN, with what is put in changing", "Monolayers with O on the site of a cation beside a vacancy on the site of an anion, with the host changing"], "method": "Plane-wave PAW DFT in our DFT code, on a free-standing monolayer that repeats only in its plane, with no symmetry and no vibrations. r²SCAN+rVV10 made 82 rough relaxations in a cell of 50 sites at one k-point, from different sites, remade bonds, random moves and net spins, and from the lowest neutral shapes among 120 relaxations in the learned potential PET-MAD and in another. r²SCAN+rVV10 relaxed the lowest few at each charge in the main cell of 162 sites at Γ, and HSE06, which has no dispersion here, relaxed the lowest few of those, and each charge's shape at the next. r²SCAN+rVV10 also tried HSE06's lowest. rev-vdW-DF2 relaxed only r²SCAN+rVV10's lowest, or failing that HSE06's. Each of these three functionals has its own lattice, which is held. Forces were brought under 0.025 eV/Å. The charges from −2 to +2 were tried. The screened hybrid is a single point on HSE06's structure. It is r²SCAN with a share of exact exchange that follows the sheet's calculated screening, from 18% at short range to 100% at long range. Spin–orbit coupling is only in the values that name it, which are single points with any moment along the normal. Each listed charge's lowest state in the main cell was tested by our DFT code's search for lower electronic states. A charged cell is corrected to a lone defect by our own form of the dielectric-slab correction (after Komsa and others, Phys. Rev. X 4, 031044), with r²SCAN+rVV10's static polarisabilities and the far atoms' potentials.", "lab_check_and_known_error": "This kind missed its lab check for levels, sites and ionisation energies, and passed it for the type of doping. The levels were measured by tunnelling in Mo and W dichalcogenides on substrates, while these sheets are free, and are themselves uncertain by 0.1 to 0.35 eV. With spin–orbit shifts added, HSE06's one-electron levels missed 21 measured depths by 0.30 eV on average (14% of the gap, against a mark of 10%), mostly by being shallower, and ordered 87% of clearly different pairs rightly. Its charge transition levels missed 12 by 0.29 eV (15%), the screened hybrid's by 0.27 (14%), and both ordered only 55% rightly. HSE06 had the measured type of doping in 24 of 26 cases, and the site, shape or spin in 10 of 14, some of them measured on thicker crystals, and two hosts' ionisation energies missed by 3% on average. Before doubtful measurements were set aside those were 25 of 29, 10 of 15 and, for three hosts, 6%. No formation energy was checked against a measurement. In r²SCAN+rVV10, and mostly in Mo and W dichalcogenides, a cell about twice as large moved formation energies and levels by 0.02 eV on average (under 1% of the mean energy or gap), though a shallow carrier's can move by 0.2. In that functional VASP repeated 49 formation energies to 0.02 eV on average (0.7% of their mean size), and 99 levels to under 0.01 eV (0.3% of the gap). In 59 cases from across this kind, a search with three times the starts found an HSE06 state that was over 0.1 eV lower (4% of a typical gap) at 10 of 195 charges, by up to 0.85 eV, though at none in a Mo or W dichalcogenide.", "definitions": "A defect counts as named while its guests stay near their sites and no other atom leaves its own by most of a bond. Other defects of the same atoms, such as swaps, weren't searched in full. Charge transition levels are thermodynamic, between the lowest shapes and spins found at each charge, and include the weakly screened energy of charging a sheet in vacuum. Of the band gaps, only the screened hybrid's and G₀W₀'s have that energy too, so a level just beyond another method's edge (a negative depth) can be inside a free sheet's gap. The screened hybrid's depths can be a few tenths of an eV too large, as its gap is mostly wider than G₀W₀'s and lacks spin–orbit coupling. A substrate or a dielectric would narrow the gap, and make donors and acceptors shallower. A carrier spreads over the cell if its mean weight on the outer half of the atoms is over 60% of that on all. A charge that is only such a carrier isn't counted, and a method that doesn't hold a charge has no value for its levels. A defect that is positive at mid-gap acts as a donor, and one that is negative as an acceptor, while a neutral one may still be a deep trap. There two charges are given where a level lies within 0.1 eV, and a neutral defect's spread carrier counts as given up. The screening length is 2π times the in-plane polarisability. One-electron levels are Kohn–Sham eigenvalues above that method's valence band, aligned by the far atoms with no charge correction. They're among the ten bands on either side of the last filled one, less those that spread over the cell. Without spin or spin–orbit coupling each holds two electrons. HSE06's solid reservoirs have r²SCAN+rVV10's cells, which are scaled to its own minimum unless they hold layers, chains or molecules. In a limit that is rich in one of the host's elements, the monolayer sets the other's, and no further compound is considered. A method in which the monolayer is unstable against its elements has no such limits. Heights count from the bent sheet, and nearest atoms are in Å from the defect's middle, with z along the normal. Moments are Hirshfeld's. A small v is a vacancy.", "notes": ["The bottom of this sheet's conduction band is a weakly bound state near the vacuum level, so depths from it are less sure.", "In HSE06 and r²SCAN+rVV10 neutral O_B–v_N is metastable, since the same atoms are lower as another defect, which is described at the end. No barrier between them was calculated, and no other neutral value is of that form.", "O_B–v_N(-2) fits the model of its charge poorly, so its correction is less sure.", "In HSE06 the level to the charge +2 lies well inside the valence band, and isn't listed.", "In HSE06 the charge +1 is stable over less than 0.15 eV, which is within the method's error."], "host_values": {"lattice_constants_Å": {"HSE06": [2.495], "r²SCAN+rVV10": [2.499], "rev-vdW-DF2": [2.509]}, "bonds_in_HSE06_Å": {"B–N": [1.44]}, "band_gap_eV": {"HSE06": 5.67, "screened hybrid": 7.72, "r²SCAN+rVV10": 5.21, "rev-vdW-DF2": 4.36, "r²SCAN+rVV10 with spin–orbit coupling": 5.21, "G₀W₀ from r²SCAN, on HSE06's structure": 7.34}, "valence_band_from_the_vacuum_eV": {"HSE06": -6.57, "screened hybrid": -7.85, "r²SCAN+rVV10": -6.04, "rev-vdW-DF2": -5.97, "r²SCAN+rVV10 with spin–orbit coupling": -6.04}, "static_screening_length_in_r²SCAN+rVV10_Å": 8.6, "formation_energy_eV_per_formula_unit": {"HSE06": -2.67, "r²SCAN+rVV10": -2.69, "rev-vdW-DF2": -2.55}}, "formation_energy_when_neutral_eV": {"caution": "Some of these results are doubtful; see the notes after them.", "from O₂ gas, α-B and N₂ gas": {"HSE06": 9.51, "r²SCAN+rVV10": 9.53, "rev-vdW-DF2": 8.98}, "on the two limits": "They are lower bounds, since a guest's own compounds with the host's elements may form first, which can raise them by several eV.", "B-rich, with O from O₂ gas": {"HSE06": 6.84, "r²SCAN+rVV10": 6.84, "rev-vdW-DF2": 6.43}, "N-rich, with O from O₂ gas": {"HSE06": 6.84, "r²SCAN+rVV10": 6.84, "rev-vdW-DF2": 6.43}, "notes_on_the_results": {"caution": ["At the charge 0 the same atoms were 3.5 eV lower as another defect, in HSE06, which isn't counted."]}}, "energy_to_part_it_into_its_two_neutral_defects_eV": {"HSE06": 6.52, "r²SCAN+rVV10": 6.16, "rev-vdW-DF2": 6.14}, "charge_with_the_Fermi_level_at_mid_gap": {"HSE06": "0", "screened hybrid": "0", "r²SCAN+rVV10": "0", "rev-vdW-DF2": "0"}, "charges_stable_within_the_gap": {"HSE06": [1, 0, -1], "screened hybrid": [1, 0, -1]}, "charge_transition_levels": [{"transition": "(+1/0)", "caution": "Some of these results are doubtful; see the notes after them.", "from_the_vacuum_eV": {"HSE06": -6.48, "screened hybrid": -6.59, "r²SCAN+rVV10": -6.29, "rev-vdW-DF2": -6.33, "r²SCAN+rVV10 with spin–orbit coupling": -6.29}, "above_the_valence_band_eV": {"HSE06": 0.08, "screened hybrid": 1.26, "r²SCAN+rVV10": -0.25, "rev-vdW-DF2": -0.36, "r²SCAN+rVV10 with spin–orbit coupling": -0.25}, "below_the_conduction_band_eV": {"HSE06": 5.58, "screened hybrid": 6.46, "r²SCAN+rVV10": 5.46, "rev-vdW-DF2": 4.72, "r²SCAN+rVV10 with spin–orbit coupling": 5.46}, "notes_on_the_results": {"caution": ["At the charge +1 the same atoms were 3.6 eV lower as another defect, in r²SCAN+rVV10's rough search, which isn't counted. At the charge 0 the same atoms were 3.5 eV lower as another defect, in HSE06, which isn't counted."]}}, {"transition": "(0/-1)", "caution": "Some of these results are doubtful; see the notes after them.", "from_the_vacuum_eV": {"HSE06": -1.48, "screened hybrid": -1.6, "r²SCAN+rVV10": -1.73, "rev-vdW-DF2": -1.94, "r²SCAN+rVV10 with spin–orbit coupling": -1.73}, "above_the_valence_band_eV": {"HSE06": 5.09, "screened hybrid": 6.25, "r²SCAN+rVV10": 4.31, "rev-vdW-DF2": 4.03, "r²SCAN+rVV10 with spin–orbit coupling": 4.31}, "below_the_conduction_band_eV": {"HSE06": 0.58, "screened hybrid": 1.47, "r²SCAN+rVV10": 0.89, "rev-vdW-DF2": 0.33, "r²SCAN+rVV10 with spin–orbit coupling": 0.89}, "notes_on_the_results": {"caution": ["At the charge 0 the same atoms were 3.5 eV lower as another defect, in HSE06, which isn't counted."]}}, {"transition": "(-1/-2)", "caution": "Some of these results are doubtful; see the notes after them.", "from_the_vacuum_eV": {"HSE06": 0.05, "screened hybrid": 0.1, "r²SCAN+rVV10": 0.01, "rev-vdW-DF2": -0.36, "r²SCAN+rVV10 with spin–orbit coupling": 0.0}, "above_the_valence_band_eV": {"HSE06": 6.62, "screened hybrid": 7.95, "r²SCAN+rVV10": 6.05, "rev-vdW-DF2": 5.61, "r²SCAN+rVV10 with spin–orbit coupling": 6.05}, "below_the_conduction_band_eV": {"HSE06": -0.95, "screened hybrid": -0.23, "r²SCAN+rVV10": -0.84, "rev-vdW-DF2": -1.25, "r²SCAN+rVV10 with spin–orbit coupling": -0.84}, "notes_on_the_results": {"caution": ["In r²SCAN+rVV10, rev-vdW-DF2 and r²SCAN+rVV10 with spin–orbit coupling electrons reach far into the cell's vacuum, so that state may not be bound."]}}], "agreement_of_the_methods": "HSE06, r²SCAN+rVV10 and rev-vdW-DF2 agree on the sign of the formation energy from the elements, and span 0.55 eV, or 6% of the largest. HSE06, screened hybrid, r²SCAN+rVV10 and rev-vdW-DF2 agree on its charge at mid-gap. From the vacuum, the 4 functionals' (+1/0) levels span 0.30 eV, or 5% of HSE06's gap. From the vacuum, the 4 functionals' (0/-1) levels span 0.46 eV, or 8% of HSE06's gap. From the vacuum, the 4 functionals' (-1/-2) levels span 0.46 eV, or 8% of HSE06's gap.", "states": [{"charge": 1, "method": "HSE06", "net_spin_μB": 1, "structure": "One O lies 0.21 Å along the normal and 0.19 Å sideways from a site of B, with 2 N at 1.35 Å. A site of N is empty, and around it B–B is 1.98 Å, against 2.50 Å in the perfect sheet. The two sites are 1.44 Å apart. The sheet bends by 0.2 Å across the cell.", "largest_moments_μB": ["O 0.32", "N 0.21", "N 0.21", "N 0.06"], "Bader_charges_e": ["O -0.32"], "one_electron_levels_in_the_gap_eV": {"HSE06": ["4.45: up, empty, 78% on B, 20% on N", "5.50: up, empty, 74% on B, 25% on N", "5.62: up, empty, 48% on N, 46% on B, 6% on O", "0.92: down, empty, 56% on N, 29% on O, 15% on B", "4.50: down, empty, 77% on B, 20% on N", "5.51: down, empty, 74% on B, 26% on N", "5.64: down, empty, 49% on N, 47% on B, 5% on O"], "r²SCAN+rVV10 with spin–orbit coupling": ["0.15: empty", "3.69: empty", "3.74: empty", "4.61: empty", "4.84 (×3): empty", "5.11 (×2): empty", "5.14 (×2): empty", "5.19: empty"]}, "charge_correction_eV": 0.86, "nearest_atoms": ["O 0.00 -0.81 0.32", "B -0.99 1.63 0.01", "B 0.99 1.63 0.01", "N 1.17 -1.46 0.17", "N -1.17 -1.46 0.17", "N 2.27 0.83 0.05", "N -2.27 0.83 0.05", "B 2.39 -0.59 0.11", "B -2.39 -0.59 0.11", "B 1.22 -2.91 0.12", "B -1.22 -2.91 0.12", "N -1.21 3.04 -0.03", "N 1.21 3.04 -0.03", "N 0.00 -3.61 0.12", "B 0.00 3.80 -0.05"], "next_states_found": [{"higher_by_eV": {"HSE06": 0.06}, "net_spin_μB": 1, "structure": "One O lies 0.39 Å along the normal and 0.11 Å sideways from a site of B, with 2 N at 1.42 Å. A site of N is empty, and around it B–B is 2.53 Å, against 2.50 Å in the perfect sheet. The two sites are 1.45 Å apart. The sheet bends by 0.2 Å across the cell."}]}, {"charge": 0, "method": "HSE06", "net_spin_μB": 0, "structure": "One O lies 0.62 Å along the normal and 0.23 Å sideways from a site of B, with 2 N at 1.41 Å. A site of N is empty, and around it B–B is 1.97 Å, against 2.50 Å in the perfect sheet. The two sites are 1.44 Å apart. The sheet bends by 0.5 Å across the cell.", "Bader_charges_e": ["O -0.40"], "one_electron_levels_in_the_gap_eV": {"HSE06": ["0.58: filled, 55% on N, 29% on O, 16% on B", "5.01: empty, 79% on B, 20% on N"], "r²SCAN+rVV10 with spin–orbit coupling": ["0.72 (×2): filled", "4.19 (×2): empty"]}, "nearest_atoms": ["O 0.00 -0.63 0.88", "B -0.99 1.83 0.02", "B 0.98 1.83 0.01", "N 1.18 -1.22 0.37", "N -1.18 -1.22 0.38", "N 2.27 1.06 0.07", "N -2.27 1.06 0.08", "B 2.34 -0.39 0.16", "B -2.34 -0.39 0.18", "B 1.22 -2.64 0.40", "B -1.22 -2.64 0.40", "N -1.21 3.25 -0.05", "N 1.21 3.25 -0.06", "N 0.00 -3.37 0.53", "B 0.00 4.01 -0.08"], "next_states_found": [{"higher_by_eV": {"HSE06": 1.72}, "net_spin_μB": 2, "structure": "One O lies 1.22 Å along the normal and 0.43 Å sideways from a site of B, with 1 N at 1.29 Å. From it, that site's other neighbours are 1 N at 2.56 Å. A site of N is empty, and around it B–B is 2.01 Å, against 2.50 Å in the perfect sheet. The two sites are 1.44 Å apart. The sheet bends by 0.4 Å across the cell."}]}, {"charge": -1, "method": "HSE06", "net_spin_μB": 1, "structure": "One O lies 1.15 Å along the normal and 0.37 Å sideways from a site of B, with 1 N at 1.33 Å. From it, that site's other neighbours are 1 N at 2.24 Å. A site of N is empty, and around it B–B is 2.00 Å, against 2.50 Å in the perfect sheet. The two sites are 1.44 Å apart. The sheet bends by 0.4 Å across the cell.", "largest_moments_μB": ["O 0.55", "N 0.21", "N 0.08"], "Bader_charges_e": ["O -0.45"], "one_electron_levels_in_the_gap_eV": {"HSE06": ["0.27: up, filled, 83% on N, 16% on B", "0.64: up, filled, 44% on N, 32% on O, 25% on B", "1.27: up, filled, 79% on N, 20% on B", "1.58: up, filled, 49% on N, 33% on O, 18% on B", "2.32: up, filled, 59% on N, 24% on O, 17% on B", "5.61: up, empty, 79% on B, 19% on N", "0.30: down, filled, 84% on N, 15% on B", "1.09: down, filled, 39% on N, 39% on O, 22% on B", "1.54: down, filled, 64% on N, 18% on O, 17% on B", "2.43: down, filled, 64% on N, 18% on B, 18% on O", "5.13: down, empty, 45% on O, 31% on N, 24% on B", "5.62: down, empty, 79% on B, 19% on N"], "r²SCAN+rVV10 with spin–orbit coupling": ["0.12 (×2): filled", "0.27 (×2): filled", "0.86: filled", "1.18: filled", "1.24: filled", "1.72: filled", "1.85: filled", "2.37: filled", "2.50: filled", "4.21: empty", "4.80 (×2): empty"]}, "charge_correction_eV": 0.94, "nearest_atoms": ["O -0.19 -0.63 1.41", "B -0.88 1.78 0.10", "B 1.11 1.78 0.00", "N -1.24 -1.22 0.85", "N 1.30 -1.18 -0.17", "N -2.20 1.03 0.17", "N 2.40 1.05 -0.05", "B 2.45 -0.44 -0.10", "B -2.32 -0.41 0.37", "B -1.15 -2.62 0.52", "B 1.32 -2.54 0.10", "N -1.11 3.22 0.06", "N 1.31 3.23 0.01", "N 0.09 -3.31 0.39", "B 0.10 3.98 0.03"], "next_states_found": [{"higher_by_eV": {"HSE06": 0.01}, "net_spin_μB": 1, "structure": "One O lies 1.35 Å along the normal and 0.50 Å sideways from a site of B, with 1 N at 1.30 Å. From it, that site's other neighbours are 1 N at 2.56 Å. A site of N is empty, and around it B–B is 2.01 Å, against 2.50 Å in the perfect sheet. The two sites are 1.44 Å apart. The sheet bends by 0.4 Å across the cell."}, {"higher_by_eV": {"HSE06": 0.44}, "net_spin_μB": 1, "structure": "One O lies 0.66 Å along the normal and 0.26 Å sideways from a site of B, with 2 N at 1.41 Å. A site of N is empty, and around it B–B is 1.79 Å, against 2.50 Å in the perfect sheet. The two sites are 1.44 Å apart. Of the host's atoms, these have drawn together: B–B from 2.50 to 1.79 Å. The sheet bends by 0.5 Å across the cell."}]}, {"charge": -2, "method": "HSE06", "net_spin_μB": 0, "structure": "One O lies 1.40 Å along the normal and 0.41 Å sideways from a site of B, with 1 N at 1.35 Å. From it, that site's other neighbours are 1 N at 2.82 Å. A site of N is empty, and around it B–B is 1.97 Å, against 2.50 Å in the perfect sheet. The two sites are 1.44 Å apart. The sheet bends by 0.5 Å across the cell.", "Bader_charges_e": ["O -0.73"], "one_electron_levels_in_the_gap_eV": {"HSE06": ["0.13: filled, 81% on N, 18% on B", "0.27: filled, 78% on N, 19% on B", "0.47: filled, 78% on N, 20% on B", "0.55: filled, 78% on N, 22% on B", "0.71: filled, 64% on B, 32% on N", "0.85: filled, 78% on N, 20% on B", "2.07: filled, 76% on N, 23% on B", "3.08: filled, 62% on N, 22% on O, 16% on B", "3.58: filled, 55% on O, 31% on N, 14% on B", "4.40: filled, 57% on O, 23% on N, 20% on B"], "r²SCAN+rVV10 with spin–orbit coupling": ["0.15 (×2): filled", "0.29 (×2): filled", "0.50 (×2): filled", "0.55 (×2): filled", "0.76 (×2): filled", "0.85 (×2): filled", "2.03 (×2): filled", "3.11 (×2): filled", "3.58 (×2): filled", "4.24 (×2): filled"]}, "charge_correction_eV": 3.73, "nearest_atoms": ["O 0.27 -0.53 1.52", "B 0.84 1.68 0.10", "B -1.13 1.70 -0.07", "N 1.22 -1.22 0.86", "N -1.35 -1.27 -0.66", "N -2.43 0.98 -0.21", "N 2.18 0.97 0.09", "B -2.46 -0.53 -0.37", "B 2.28 -0.49 0.28", "B -1.36 -2.56 -0.18", "B 1.09 -2.58 0.40", "N 1.07 3.14 0.17", "N -1.35 3.16 0.05", "N -0.14 -3.32 0.20", "B -0.14 3.90 0.13"]}], "lowest_neutral_shapes_of_the_search": [{"method": "r²SCAN+rVV10, roughly, in the small cell", "above_the_lowest_eV": 0.0, "net_spin_μB": 0, "structure": "One O lies 0.62 Å along the normal and 0.24 Å sideways from a site of B, with 2 N at 1.44 Å. A site of N is empty, and around it B–B is 2.01 Å, against 2.50 Å in the perfect sheet. The two sites are 1.44 Å apart. The sheet bends by 0.2 Å across the cell."}, {"method": "r²SCAN+rVV10, roughly, in the small cell", "above_the_lowest_eV": 2.04, "net_spin_μB": 0, "structure": "One O lies 1.65 Å along the normal and 1.18 Å sideways from a site of B, with 1 N at 1.25 Å. From it, that site's other neighbours are 1 N at 3.00 Å. A site of N is empty, and around it B–B is 2.03 Å, against 2.50 Å in the perfect sheet. The two sites are 1.45 Å apart. The sheet bends by 0.2 Å across the cell."}], "the_same_neutral_atoms_as_another_defect": {"lower_by_eV": {"HSE06": 3.46, "r²SCAN+rVV10": 4.22}, "method": "HSE06", "net_spin_μB": 0, "structure": "One O lies 0.05 Å along the normal and 0.19 Å sideways from a site of N, with 2 B at 1.35 Å. A site of B is empty, and around it N–N is 1.80 Å, against 2.50 Å in the perfect sheet. The two sites are 1.45 Å apart."}, "run_times": ["r²SCAN+rVV10 single point in our DFT code (50 atoms): 9 s on 4 vCPUs (AMD EPYC).", "r²SCAN+rVV10 rough relaxations of the search, up to eight in turn, in our DFT code, 18 runs (49 atoms): 36 to 1,970 s each on 4 vCPUs (AMD EPYC).", "relaxations with a learned potential, and not DFT (49 atoms): 8 s on one shared H100.", "relaxations with the learned potential PET-MAD, and not DFT (49 atoms): 148 s on 16 vCPUs (AMD EPYC).", "r²SCAN+rVV10 single point in our DFT code, 7 runs (161 to 162 atoms): 27 to 293 s each on 16 vCPUs (AMD EPYC, Intel Xeon).", "r²SCAN+rVV10 relaxation in our DFT code, 9 runs (161 atoms): 142 to 1,467 s each on 16 vCPUs (AMD EPYC).", "HSE06 single point in our DFT code (162 atoms): 16 s on one H200.", "HSE06 relaxation in our DFT code, 14 runs (161 atoms): 17 to 83 s each on one H200.", "r²SCAN+rVV10 search for a lower electronic state in our DFT code, 7 runs (161 atoms): 83 to 575 s each on 16 vCPUs (AMD EPYC, Intel Xeon).", "HSE06 search for a lower electronic state in our DFT code, 6 runs (161 atoms): 26 to 36 s each on one H200.", "screened hybrid single point in our DFT code (162 atoms): 33 s on one H200.", "screened hybrid single point with a search for a lower electronic state in our DFT code, 5 runs (161 atoms): 35 to 88 s each on one H200.", "rev-vdW-DF2 single point in our DFT code (162 atoms): 27 s on 16 vCPUs (AMD EPYC).", "rev-vdW-DF2 relaxation with a search for a lower electronic state in our DFT code, 5 runs (161 atoms): 80 to 935 s each on 16 vCPUs (AMD EPYC, Intel Xeon).", "r²SCAN+rVV10 spin–orbit single point in our DFT code (162 atoms): 14 s on one H200.", "r²SCAN+rVV10 spin–orbit single point with a search for a lower electronic state in our DFT code, 5 runs (161 atoms): 10 to 21 s each on one H200.", "HSE06 search for a lower electronic state in our DFT code, 2 runs (161 atoms): 685 to 1,704 s each on 16 vCPUs (AMD EPYC, Intel Xeon)."]}